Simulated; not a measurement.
{"formula": "Sr2SiO3Cl2", "space_group": "I4/m", "property": "surface energy and band edges", "of": {"face": "(1 0 0)", "termination": "half a plane of Sr4O4Cl2, with Si at 0.75 Å beneath it as cut"}, "method": {"name": "r²SCAN on a slab, with HSE06 for the band edges that are marked so", "program": "dft", "known_error": "In our tests on ten faces, ionisation energies were on average 0.4 eV off in HSE06 and 0.8 in r²SCAN, and up to 1.1 and 1.7 too low (MgO), and seven faces' affinities 0.3 and 0.4 eV off on average, and up to 0.9 and 1.2; the surface energy is untested."}, "notes": ["The band edges are the crystal's own, and leave out the face's states in the gap.", "The cut leaves half of one plane on each side, and a face that ends in a whole plane can have very different values.", "The slab is bare and stoichiometric. A learned potential (PET-OMat) chose its cut and starting positions, from which r²SCAN relaxed it, with its middle held. A reconstruction may have been missed.", "The remaining notes are on the crystal's structure and ground state.", "The gap in r²SCAN is typically 20 to 30% too narrow, by our tests."], "caution": "Some of these results are doubtful; see the notes after them.", "values": {"surface_energy_J_per_m2": 0.67, "ionisation_energy_eV": 5.99, "electron_affinity_eV": 0.1, "ionisation_energy_hse06_eV": 6.63, "electron_affinity_hse06_eV": -0.06, "gap_at_face_eV": 4.87, "filled_surface_states_above_valence_top_eV": 0.19, "empty_surface_states_below_conduction_bottom_eV": 0.82, "tensile_surface_stress_averaged_over_directions_N_per_m": -0.3, "outer_atoms_move_out_from_slab_middle_A": {"O": -0.09, "Sr": -0.27, "Cl": -0.19}}, "structure": {"cell": {"a": 11.207, "c": 9.528}, "sites": [["Sr", "16i", 0.0823, 0.2512, 0.2304], ["Si", "8h", 0.3179, 0.4044, 0], ["O", "8h", 0.3366, 0.5508, 0], ["O", "16i", 0.1281, 0.7549, 0.3538], ["Cl", "4d", 0, 0.5, 0.25], ["Cl", "4e", 0, 0, 0.2029], ["Cl", "8h", 0.1, 0.7453, 0]], "relaxed_in": "r²SCAN", "starting_structure": "a calculated one from the Materials Project", "slab": {"atoms": 96, "thickness_A": 16.8, "surface_cell": {"a": 9.53, "b": 11.21, "gamma": 90.0}}}, "ground_state": {"method": "r²SCAN", "program": "dft", "energy_above_hull_meV_per_atom": 0, "magnetic_order": "none"}, "notes_on_the_results": {"notes": ["The lowest of the face's empty states lies only 0.92 eV under the vacuum level, and so may reach well outside the face.", "The cut breaks 7.5 Sr–O (2.49 Å) and 3.7 Sr–Cl (2.94 Å) bonds per nm², besides 7.5 Sr–Cl (3.57 Å) contacts, for the two new faces together."]}, "run_times": {"this_property": ["The learned potential PET-OMat, first guess at the structure, which DFT may not use (32 atoms): 17 s on 4 vCPUs (AMD EPYC).", "The learned potential PET-OMat, screening and relaxations of candidate slabs, 3 runs (at most 128 atoms): from 5.2 min (1 face) to 21 min (13 faces) on 16 vCPUs (AMD EPYC), summing to 32 min.", "r²SCAN relaxation in a fixed cell, 8 runs (4 k-points, cell with vacuum): from 33 s (64 atoms, 6 steps) to 75 s (96 atoms, 10 steps) on 16 vCPUs (AMD EPYC), summing to 6.9 min.", "r²SCAN single point, 12 runs (cell with vacuum): from 15 s (64 atoms, 6 k-points) to 62 s (96 atoms, 9 k-points) on 16 vCPUs (AMD EPYC), summing to 5.8 min.", "r²SCAN single point, 3 runs (32 atoms): from 30 s to 57 s (both of those: 36 k-points) on 4 vCPUs (AMD EPYC), summing to 2.2 min.", "r²SCAN single point with band energies, 4 runs (96 atoms, cell with vacuum): from 88 s (6 k-points, bands at 12 k-points) to 2.2 min (9 k-points, bands at 14 k-points) on 16 vCPUs (AMD EPYC), summing to 7.4 min.", "r²SCAN single point with band energies, 2 runs (32 atoms, bands at 1 k-point): 10 s (2×2×2 k-mesh) and 12 s (3×3×3 k-mesh) on 4 vCPUs (AMD EPYC).", "HSE06 single point with band energies (32 atoms, 2×2×2 k-mesh, bands at 1 k-point): 19 s on 16 vCPUs (AMD EPYC).", "HSE06 single point, 4 runs (64 atoms, 4 k-points, cell with vacuum): 1.7 to 2.3 min each on 16 vCPUs (AMD EPYC), summing to 7.8 min.", "Together these used 16 vCPU-hours.", "These runs were for 4 cuts of its faces together."]}}